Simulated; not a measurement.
{"formula": "BiAsO3", "space_group": "P2_1/m", "property": "refractive index and optical absorption", "method": {"name": "r²SCAN with spin–orbit coupling, by independent particles, with the shift that would give HSE06's gap without the coupling, and without excitons, local fields or phonons", "program": "dft", "known_error": "In our tests it missed 15 measured gaps of compounds of Tl, Pb or Bi by 0.4 eV on average, mostly too low, and eight refractive indices were 4% too high."}, "notes": ["Each transition is smeared by 0.1 eV, which limits how well an onset is placed.", "Local fields would lower the index and the absorption most for light polarised perpendicular to its chains.", "The remaining notes are on the crystal's structure and ground state.", "The gap in r²SCAN+rVV10 is typically 20 to 30% too narrow, by our tests.", "With spin–orbit coupling a gap in r²SCAN+rVV10 is usually too narrow, so it needn't be nearer the real one than the gap without."], "caution": "Some of these results are doubtful; see the notes after them.", "structure": {"cell": {"a": 4.157, "b": 5.631, "c": 6.897, "beta": 93.56}, "sites": [["Bi", "2e", 0.1579, 0.25, 0.3219], ["As", "2e", 0.3938, 0.25, 0.8234], ["O", "2e", 0.138, 0.25, 0.0108], ["O", "4f", 0.2298, 0.0113, 0.6737]], "relaxed_in": "r²SCAN+rVV10", "starting_structure": "a calculated one from the Alexandria database"}, "values": {"refractive_index_at_long_wavelengths": 2.23, "electronic_permittivity": 4.97, "refractive_index_at_589_nm": 2.34, "refractive_index_at_589_nm_by_polarisation": {"at 3° from a": 2.26, "nearly perpendicular to the ab plane": 2.33, "along b": 2.43}, "birefringence_at_long_wavelengths": 0.13, "birefringence_at_589_nm": 0.165, "abbe_number": null, "onset_of_direct_absorption_at_1_per_μm_eV": 3.41, "onset_above_band_gap_eV": 1.11, "onset_of_direct_absorption_at_10_per_μm_eV": 3.74, "direct_absorption_at_589_nm_per_μm": 0, "efficiency_of_an_ideal_solar_cell_0.5_μm_thick_by_direct_absorption_percent": 1.0}, "ground_state": {"method": "r²SCAN+rVV10", "program": "dft", "energy_above_hull_meV_per_atom": 98, "magnetic_order": "none"}, "notes_on_the_results": {"notes": ["Every transition is moved up by 0.65 eV, which without the coupling would make the least direct gap 3.77 eV, as in HSE06. The coupling narrows r²SCAN's least direct gap by 0.36 eV, to 2.76 eV, which the shift makes 3.41 eV. It narrows r²SCAN's band gap by 0.26 eV, and the same change turns the 2.56 eV in HSE06 into 2.30 eV.", "Some polarisation reaches 1 per μm at 3.41 eV, and at 3.51 eV all of them do, a spread of 0.11 eV. The first polarisation lies at 18° from a and the last at 18° from c, 86° apart.", "Up to 10 eV, the mean ε₂, smoothed by 0.1 eV, has peaks of 5.7 at 4.2 eV, 5.6 at 5.7 eV, 5.6 at 6.4 eV and 4.8 at 8.4 eV.", "The mean index rises by 0.0962 from 656 to 486 nm, for an Abbe number of 14.0, which doesn't count, since with phonons the crystal would absorb some of that light across its indirect gap.", "Sunlight (AM1.5G) offers 8.9 mA/cm² above the band gap of 2.30 eV, of which a film 500 nm thick on a mirror, with no reflection at its front, absorbs 0.6 by direct transitions. With only the radiative loss of a perfect absorber with that gap, a film's efficiency would be 1.0%. With so indirect a gap a real film also absorbs with a phonon's help, as silicon does, and could be far more efficient.", "Without the coupling, by the same functional and shift, absorption would reach 1 per μm at 3.80 eV, which is 1.24 eV above its band gap of 2.56 eV; the spread between polarisations would be 0.22 eV; the index at 589 nm would be 2.27; the Abbe number would be 18.1; a film's efficiency would be 0.2%.", "The remaining notes are on the crystal's structure and ground state.", "The crystal lies 98 meV per atom above another structure of this formula, one built by analogy with a form of SbAsO₃, in space group P2_1/c."]}, "run_times": {"this_property": ["r²SCAN single point, 2 runs (10 atoms): 5 s (60 k-points) and 10 s (240 k-points) on 4 vCPUs (Intel Xeon).", "r²SCAN single point with band energies, 2 runs (10 atoms, 60 k-points): 10 s (bands at 39 k-points) and 12 s (bands at 127 k-points) on 4 vCPUs (Intel Xeon).", "HSE06 single point with band energies (10 atoms, 72 k-points, bands at 4 k-points): 15 s on 16 vCPUs (Intel Xeon).", "r²SCAN+SOC single point with band energies (10 atoms, 60 k-points, with a search for the band edges over many further k-points): 11 s on 16 vCPUs (Intel Xeon).", "r²SCAN+SOC single point with independent-particle optics (10 atoms, 112 k-points, 3,024-point k-mesh for the optics, 164 bands): 8.9 min on 16 vCPUs (Intel Xeon).", "r²SCAN single point with independent-particle optics (10 atoms, 112 k-points, 3,024-point k-mesh for the optics, 82 bands): 75 s on 16 vCPUs (Intel Xeon).", "r²SCAN single point with independent-particle optics (10 atoms, 112 k-points, 82 bands, k·p interpolation between the k-points): 40 s on 4 vCPUs (Intel Xeon).", "Together these used 2.9 vCPU-hours."]}}